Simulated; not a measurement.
{"material": "amorphous Si₆₇Zr₁₇Al₉Ca₇ oxynitride with 28% N", "nominal_atomic_percent": {"Al": 3.39, "Ca": 2.64, "N": 17.45, "O": 44.87, "Si": 25.25, "Zr": 6.41}, "how_its_cells_were_made": "The learned potential PET-MAD-S 1.6 cooled 6 melts of about 100 atoms (starting temperature 4000 to 4200 K) at 87 to 92 K/ps, with its pressure corrected to DFT's, to 45% of their starting temperature, and then to 300 K in a few ps. VASP, in r²SCAN+rVV10 without spin, then relaxed each glass's atoms and volume at 0 K. Springs kept the hot anions from pairing. So fast a quench leaves more disorder than a real glass has, and the composition may really crystallise or unmix.", "cells": 6, "density": {"method": "The volume that VASP's r²SCAN+rVV10 gave after the learned potential's quench.", "known_error": "It was 4% from the measured density (root mean square) in 45 oxide glasses and dense films.", "g_per_cm3": 3.21}, "thermal_conductivity": {"method": "Calculated by the harmonic theory of Allen and Feldman, in r²SCAN+rVV10 without spin, by our plane-wave PAW DFT code. That relaxed each cell's atoms again at its volume, to 0.003 eV/Å, and found its force constants by perturbation theory, at 500 eV and Γ. They were interpolated to 4×4×4 wavevectors, with the long-ranged forces of the Born charges. A mode's diffusivity sums its couplings to the others by the heat flux, and we gave that sum's delta function a Gaussian's standard deviation of 1.4 to 1.5 meV, which is four spacings of the lower half of the modes. The modes have Bose–Einstein statistics, and the structure is frozen at every temperature. Anharmonicity, the long free paths of sound waves, any electrons' heat and a film's interfaces are left out.", "known_error": "It usually reads low, and it failed its check on films. For about 55 bulk oxide glasses at room temperature, it gave a median 0.8 of the measured value, and 0.65 to 1.1 for eight in ten. About a quarter of those were measured as diffusivities, which we multiplied by our own heat capacities. For 19 oxide and nitride films the median was 0.8 too, but that range was 0.5 to 1.6, and it predicted the changes between one laboratory's films no better than assuming none. In–Zn and In–Ga–Zn oxides read 0.45 to 0.75, and no oxide of Hf or Zr could be checked. Other temperatures are nearly unchecked, and the cold values can be much lower still, as Si₃N₄'s was at 100 K.", "numerical_tests": "In tests on three to fourteen oxide cells each, other k-points, a higher cutoff or HSE06 moved the value at 300 K by under 2%. Twice the atoms moved Al₂O₃'s by 2%, and SiO₂'s by −1 ± 8%. VASP's force constants, with our own sum, agreed within 3% in two cells.", "cautions": ["Some of these results are doubtful; see the notes after them."], "at_300_k_w_per_m_k": 0.894, "its_standard_error_over_the_cells": 0.02, "by_cell_at_300_k_w_per_m_k": {"1": 0.905, "2": 0.993, "3": 0.9, "4": 0.88, "5": 0.865, "6": 0.822}, "thermal_diffusivity_at_300_k_mm2_per_s": 0.44, "by_temperature_w_per_m_k": {"100 K": 0.414, "150 K": 0.595, "200 K": 0.726, "250 K": 0.822, "300 K": 0.894, "400 K": 0.993, "500 K": 1.05, "600 K": 1.09}, "notes_on_the_results": {"cautions": ["In cell 5, some interpolated modes away from Γ are imaginary, and are left out."]}}, "minimum_thermal_conductivity": {"method": "Cahill and Pohl's formula, for comparison, with the speeds of sound from Voigt's averages of VASP's r²SCAN+rVV10 elastic constants. For those a learned potential proposed how the ions follow a strain.", "known_error": "For about 75 oxides and nitrides, the value at 300 K was a median 1.0 times the measured one, and 0.7 to 1.6 for eight in ten. Such cells' Young's moduli average about a fifth under the measured ones, so the speeds are probably a tenth low.", "longitudinal_and_transverse_speeds_km_per_s": [6.77, 3.83], "at_300_k_w_per_m_k": 1.2, "at_high_temperature_w_per_m_k": 1.5}, "thermodynamics": {"method": "Our harmonic sums over the same r²SCAN+rVV10 modes of our DFT code, at constant volume.", "known_error": "They weren't checked against measurements. They leave out anharmonicity, expansion, the glass transition and the configurational entropy.", "heat_capacity_j_per_g_k": {"100 K": 0.214, "150 K": 0.348, "200 K": 0.461, "250 K": 0.556, "300 K": 0.633, "400 K": 0.747, "500 K": 0.822, "600 K": 0.871}, "vibrational_entropy_at_300_k_j_per_k_and_mole_of_atoms": 14.1, "zero_point_energy_mev_per_atom": 96.6}, "vibrations": {"method": "Our sums over the same harmonic r²SCAN+rVV10 modes and Allen–Feldman diffusivities of our DFT code, with the cells pooled. A participation ratio is 1 where all atoms share a mode's energy equally.", "known_error": "They weren't checked against measurements. In four cells of various glasses, VASP's wavenumbers agreed within about 5 cm⁻¹ (root mean square). So small a cell describes the lowest band poorly, and overstates a localised mode's participation ratio.", "columns": ["per cent of the modes", "their mean diffusivity in mm²/s", "per cent of the conductivity at 300 K", "their mean participation ratio at Γ", "per cent of the infrared intensity at Γ, by the Born charges of every cell"], "by_wavenumber_per_cm": {"0 to 100": [4.2, 0.922, 14.2, 0.25, 0.4], "100 to 200": [12.7, 0.61, 27.1, 0.36, 2.2], "200 to 300": [13.7, 0.476, 21.2, 0.44, 3.3], "300 to 400": [13.1, 0.396, 15.1, 0.45, 5.4], "400 to 500": [11.6, 0.327, 9.6, 0.42, 9.4], "500 to 600": [8.5, 0.29, 5.3, 0.35, 8.4], "600 to 700": [6.4, 0.214, 2.4, 0.27, 5.9], "700 to 800": [6.5, 0.19, 1.7, 0.24, 10.3], "800 to 900": [6.3, 0.17, 1.1, 0.18, 16.3], "900 to 1000": [7.4, 0.198, 1.2, 0.18, 19.9], "1000 to 1100": [5.9, 0.253, 0.9, 0.17, 12.2], "1100 to 1200": [3.3, 0.206, 0.3, 0.09, 5.5], "1200 to 1300": [0.4, 0.074, 0.0, 0.03, 0.9]}}, "dielectric_response": {"method": "Perturbation theory in r²SCAN+rVV10 by our DFT code, on a shifted 2×2×2 mesh, with the ions' part from the harmonic modes at Γ. One soft mode can dominate that part in a cell, so these are medians over every cell.", "known_error": "These weren't themselves checked against measurements. In 356 oxide cells both constants were a median 2% above those of a method in VASP, whose static constant erred by about 25% against measured oxides. That one was 1.6 to 1.8 times too high for five of nine films with much La or Zr, and only 0.4 to 0.6 of the four highest measured constants, those of Nb₂O₅, SrTa₂O₆, LaLuO₃ and a bismuth borate.", "electronic_dielectric_constant": 3.22, "static_dielectric_constant": 8.87, "mean_born_charges_e": {"Al": 2.77, "Ca": 2.5, "N": -2.32, "O": -1.95, "Si": 3.3, "Zr": 4.49}}, "run_times": ["r²SCAN+rVV10 relaxation, perturbation theory with a field and Allen–Feldman sums in our DFT code, 6 runs (98 to 104 atoms): 335 to 410 s each on 16 vCPUs (AMD EPYC)."]}